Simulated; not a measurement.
{"subject": "GaAs with Se on 6.25% of the As sites (1.4×10²¹ cm⁻³)", "series": ["Dopants on 6.25% of the As sites of GaAs (1.4×10²¹ cm⁻³)", "Se on As in GaAs"], "host": {"name": "GaAs", "space_group": "F-43m", "conventional_vectors_ang": {"a": [5.668, 0.0, 0.0], "b": [0.0, 5.668, 0.0], "c": [0.0, 0.0, 5.668]}, "about": "Its lattice was relaxed beforehand in our DFT code, with r²SCAN.", "conduction_edge_at": "Γ", "valence_edge_at": "Γ"}, "cell": {"about": "One neutral dopant in a periodic cell with the undoped lattice, so the dopants form an ordered array, all of them substitutional, with no pairs, clusters or compensating defects. It doesn't show whether so much can be dissolved, or how much of it would be active in a real sample. In particular, one neutral dopant can't form a negative DX centre by taking another's electron.", "formula": "Ga16As15Se", "nearest_dopants_apart_ang": 9.8, "vectors_ang": [[-5.668, 5.668, 5.668], [5.668, -5.668, 5.668], [5.668, 5.668, -5.668]]}, "structure": {"method": "r²SCAN in VASP 6.6.1 (our patched build), on a k-mesh of 3×3×3, through Γ, with our own optimiser. PBEsol first relaxed 6 starts with no symmetry in a cell of 64 atoms: the dopant on its site, with its neighbours moved out or in, with a bond broken in either of two ways, and shaken. r²SCAN then relaxed the lowest few there, each with the symmetry that it nearly had, and the best once more with no symmetry and a bond stretched. The lowest, and up to three others that might be lower at this concentration, were then relaxed in this cell. A form with less symmetry is taken only if it's lower by about 0.03 eV. In r²SCAN, a dopant whose valence differs from the replaced atom's began with a moment, and unless one is given lost it, or was lower without it. A hybrid's own relaxation, which wasn't run, might trap a carrier that this leaves free.", "site": "As site, beside 4 Ga", "point_group": "-43m", "keeps_the_site's_symmetry": true, "dopant's_move_ang": 0.0, "bonds_ang": ["Ga 2.556", "Ga 2.556", "Ga 2.556", "Ga 2.556"], "the_replaced_atom's_bonds_ang": ["Ga 2.454", "Ga 2.454", "Ga 2.454", "Ga 2.454"], "atoms_near_the_dopant_ang": ["Se 0.000 0.000 0.000", "Ga -1.475 -1.475 -1.476", "Ga 1.476 1.476 -1.476", "Ga 1.475 -1.475 1.475", "Ga -1.476 1.476 1.475", "As -0.012 -2.839 2.839", "As -0.012 2.839 -2.839", "As -2.839 -0.012 2.839", "As 2.839 2.839 0.012", "As 2.839 0.012 2.839", "As -2.839 2.839 -0.012", "As 0.012 2.839 2.839", "As 0.012 -2.839 -2.839", "As 2.839 -0.012 -2.839", "As 2.839 -2.839 -0.012", "As -2.839 0.012 -2.839", "As -2.839 -2.839 0.012"]}, "lattice_strain": {"method": "r²SCAN in VASP 6.6.1 (our patched build): the doped cell's stress, less the undoped cell's and corrected for the plane waves' cutoff and the forces left on its atoms, over the host's stiffness. This is the strain that would free the cell, to first order, averaged over the dopant's orientations. It includes the free carriers' own effect. The bands below are at the undoped lattice, and the gap's further change is the undoped host's under this strain, in r²SCAN.", "known_error": "Against measured lattices, for 17 dopants in Si, Ge, diamond, GaAs, GaSb and two oxides, the median error in the strain over the dopants' density was 0.25 Å³, or 9%, with every sign right, which passed our check. In those oxides, Nb's in SrTiO₃ was 1% too large, and Sn's in In₂O₃ 37% too small. It has no layered host. ", "mean_linear_strain_percent": 0.458, "linear_strain_over_the_dopants'_density_ang3": 3.34, "gap's_further_change_eV": -0.11}, "bands": {"method": "Each method is a self-consistent run in VASP 6.6.1 (our patched build) on the structure above, with a Gaussian smearing of 0.08 eV and no spin–orbit coupling. Our own script unfolds its orbitals by projecting them on the host's Bloch states. A doped cell's band edge is where most of the weight of the host's edge state has gone, so the dopant's own states may lie in the gap beyond it. Where the dopant splits degenerate states, an edge or valley is the mean of those that fold onto one k-point of the cell. Changes are from the same cell with no dopant, and an edge's own shift is against the mean potential at the cores of the host's atoms beyond the dopant's neighbours. A share on an atom is that of the weight within all the atoms' spheres. Carriers count as free where over half of their orbital (or 35%, if that gives a whole number of them) lies on the host's few states nearest the edge, or nearly all on its nearest dozen, and the edge itself holds some. Two filled orbitals that share one such state evenly count as one. The plane waves reach 430 eV, with the PAW files As_GW, Ga_d_GW and Se_GW. The undoped host's Fermi surface for that many carriers comes from fine k-meshes of its primitive cell, in the same method, at 0 K, and gives the rigid bands' values. The unfolded band's shift and slope at 4 pairs of k-points then give the values with the dopant, and those with the same carriers in a uniform background in its place. Those points lie away from the array's Bragg planes, on HSE06's surface for the nearest of 0.5, 1, 2 or 3 carriers in the cell. An ordered array also slows an orbital just by mixing in the host's states that it folds nearby, as a random alloy wouldn't. So the slope is divided by that which the same mixture of up to 14 of the nearest would have in the rigid bands. The Fermi level and the edges keep the array's repulsion between those states, except among nearly level ones, whose mean is taken. The optical mass is ne²/ε₀ωp², with ωp unscreened, so a measured plasma edge lies lower by about √ε∞. It has no enhancement by phonons. None of these functionals has the carriers' dynamical screening, which narrows a real doped crystal's gap, and only the hybrid has part of their exchange. The absorption edge is the lowest vertical transition that the carriers don't block, whether or not it's allowed, with no excitons or band tails. The band that holds no carriers is taken to shift as its edge does. The array folds host states near the conduction edge onto each other, and the dopant's self-consistent potential mixes them. The scattering potential is the root-mean-square matrix element between those that first become nearly level, about 0.41 eV from the edge and 1.11 Å⁻¹ apart, times the cell's volume. Where a second band is nearly level at the same wavevector, the mean includes the element with it too, which may be zero by symmetry. In the Born approximation the rate of scattering between them goes as its square. It isn't a mobility, and says nothing of scattering between other states. It's left out where the dopant mixes them strongly with further levels.", "known_error": "The masses missed our check against measured plasma energies: for 10 pairs of host and dopant, HSE06's median error was 32%, and the meta-GGAs' 19 to 34%. In HSE06, Mo in In₂O₃ got no mass, and counts as a miss. P in Ge was within 1%, Sn in In₂O₃ about 10% too light, C in GaAs 45% too heavy, and Nb in SrTiO₃ 65% too light. Two labs' masses for Al in ZnO themselves differ by a factor of 1.8. The rise of the absorption edge, or of the Fermi level over the valence edge, missed our check: for 10 donors in oxides and GaN, HSE06's was always above the measured one, by a median of 0.24 eV, or 82%, and the meta-GGAs' by 0.23 to 0.29 eV. It had the right order in 39 of the 41 pairs of one lab's samples that differ by over 0.05 eV. The gap's narrowing by carriers missed our check: for Si in β-Ga₂O₃ and Zn in GaAs, HSE06 gave only about 12% of that inferred from measurements, and the meta-GGAs about 5%. In our tests on F in ZnO and Al in Si, a cutoff of 620 eV with finer grids moved the meta-GGAs' change of gap, Fermi level and mass by at most 1%. For Al in 54 atoms of Si, a finer k-mesh moved HSE06's by 3%, 1% and under 1%. The array's shape matters. For 147 dopants in two shapes of cell, scaled to one concentration, r²SCAN's change of gap differed by a median of 0.012 eV (28% of it), and for one in ten by over 0.04 eV, or more than its own size. Between two shapes of cell, for 120 donors and acceptors in r²SCAN, the dopant's effect on the Fermi level differed by a median of 0.006 eV (2% of its depth), and for one in ten by over 0.04 eV (9%). Its effect on the mass differed by under 4% of the mass for nine in ten. ", "HSE06, a screened hybrid": {"k_mesh": "2×2×2, shifted off Γ", "spin": "It was run without spin.", "outcome": "Each dopant gives 1 free electron to the host's conduction band, or 1.4×10²¹ cm⁻³.", "undoped_gap_eV": 1.3, "gap_change_eV": -0.062, "conduction_edge": {"shift_eV": -0.185, "weight_kept_percent": 97, "on_the_dopant_percent": 3.6}, "valence_edge": {"shift_eV": -0.123, "weight_kept_percent": 98, "on_the_dopant_percent": 3.4}, "next_valleys": [{"band": "conduction", "at": "L", "from_the_edge_when_undoped_eV": 0.414, "change_eV": 0.081}], "free_electrons": {"with_the_dopant": {"fermi_level_above_the_conduction_edge_eV": 0.904, "fermi_level_above_the_valence_edge_eV": 2.142, "absorption_edge's_rise_eV": 0.89, "optical_mass_in_electron_masses": 0.238, "unscreened_plasma_energy_eV": 2.82}, "undoped_in_a_uniform_background": {"gap_change_eV": -0.014, "fermi_level_above_the_conduction_edge_eV": 0.833, "absorption_edge's_rise_eV": 0.866, "optical_mass_in_electron_masses": 0.232, "unscreened_plasma_energy_eV": 2.86}, "undoped_with_rigid_bands": {"fermi_level_above_the_conduction_edge_eV": 0.851, "absorption_edge's_rise_eV": 0.899, "optical_mass_in_electron_masses": 0.234, "unscreened_plasma_energy_eV": 2.85, "states_at_the_fermi_level_per_eV_cm3": 7.5e+21}}, "band_at_the_fermi_surface": {"slope_over_the_undoped_band's": 0.98, "at_each_pair_of_k_points": [1.01, 0.98, 0.98, 0.98], "with_only_the_seven_nearest_put_down_to_the_array": 0.96, "with_the_array's_own_slowing": 0.91, "weight_kept_percent": 90, "on_the_dopant_percent": 5.2, "mostly_in_its_shell": "s", "on_the_replaced_atom_when_undoped_percent": 2.4}, "scattering_potential_for_electrons_eV_ang3": 45.0, "notes": ["The dopant's effect on the Fermi level's depth is uncertain, as another method's note shows."]}, "r²SCAN, a meta-GGA": {"k_mesh": "6×6×6, shifted off Γ", "spin": "It was run without spin.", "outcome": "Each dopant gives 1 free electron to the host's conduction band, or 1.4×10²¹ cm⁻³.", "gap_change_eV": -0.036, "conduction_edge": {"shift_eV": -0.173, "weight_kept_percent": 97, "on_the_dopant_percent": 3.3}, "valence_edge": {"shift_eV": -0.137, "weight_kept_percent": 97, "on_the_dopant_percent": 3.4}, "next_valleys": [{"band": "conduction", "at": "L", "from_the_edge_when_undoped_eV": 0.411, "change_eV": 0.062}], "free_electrons": {"with_the_dopant": {"fermi_level_above_the_conduction_edge_eV": 0.921, "fermi_level_above_the_valence_edge_eV": 1.809, "absorption_edge's_rise_eV": 0.934, "optical_mass_in_electron_masses": 0.239, "unscreened_plasma_energy_eV": 2.82}, "undoped_in_a_uniform_background": {"gap_change_eV": -0.008, "fermi_level_above_the_conduction_edge_eV": 0.868, "absorption_edge's_rise_eV": 0.909, "optical_mass_in_electron_masses": 0.232, "unscreened_plasma_energy_eV": 2.86}, "undoped_with_rigid_bands": {"fermi_level_above_the_conduction_edge_eV": 0.879, "absorption_edge's_rise_eV": 0.928, "optical_mass_in_electron_masses": 0.233, "unscreened_plasma_energy_eV": 2.85, "states_at_the_fermi_level_per_eV_cm3": 7.6e+21}, "rigid_bands'_change_with_spin_orbit_coupling": {"fermi_level's_depth_eV": -0.001, "optical_mass_percent": 0}}, "band_at_the_fermi_surface": {"slope_over_the_undoped_band's": 0.97, "at_each_pair_of_k_points": [1.0, 0.97, 0.97, 0.97], "with_only_the_seven_nearest_put_down_to_the_array": 0.96, "with_the_array's_own_slowing": 0.92, "weight_kept_percent": 91, "on_the_dopant_percent": 4.9, "mostly_in_its_shell": "s", "on_the_replaced_atom_when_undoped_percent": 2.4}, "scattering_potential_for_electrons_eV_ang3": 41.0, "notes": ["The dopant's effect on the Fermi level's depth is uncertain. Against the uniform background it's +0.05 eV by the sampled k-points, but +0.02 eV by the two cells' own k-meshes, of a depth of 0.92 eV."]}, "TASK, a meta-GGA made for band gaps": {"k_mesh": "6×6×6, shifted off Γ", "spin": "It was run without spin.", "outcome": "Each dopant gives 1 free electron to the host's conduction band, or 1.4×10²¹ cm⁻³.", "gap_change_eV": -0.039, "conduction_edge": {"shift_eV": -0.178, "weight_kept_percent": 97, "on_the_dopant_percent": 3.3}, "valence_edge": {"shift_eV": -0.139, "weight_kept_percent": 97, "on_the_dopant_percent": 3.3}, "next_valleys": [{"band": "conduction", "at": "L", "from_the_edge_when_undoped_eV": 0.34, "change_eV": 0.061}], "free_electrons": {"with_the_dopant": {"fermi_level_above_the_conduction_edge_eV": 0.854, "fermi_level_above_the_valence_edge_eV": 2.352, "absorption_edge's_rise_eV": 0.876, "optical_mass_in_electron_masses": 0.244, "unscreened_plasma_energy_eV": 2.79}, "undoped_in_a_uniform_background": {"gap_change_eV": -0.02, "fermi_level_above_the_conduction_edge_eV": 0.802, "absorption_edge's_rise_eV": 0.843, "optical_mass_in_electron_masses": 0.236, "unscreened_plasma_energy_eV": 2.84}, "undoped_with_rigid_bands": {"fermi_level_above_the_conduction_edge_eV": 0.816, "absorption_edge's_rise_eV": 0.877, "optical_mass_in_electron_masses": 0.237, "unscreened_plasma_energy_eV": 2.82, "states_at_the_fermi_level_per_eV_cm3": 6.2e+21}}, "band_at_the_fermi_surface": {"slope_over_the_undoped_band's": 0.97, "at_each_pair_of_k_points": [1.0, 0.97, 0.97, 0.97], "with_only_the_seven_nearest_put_down_to_the_array": 0.96, "with_the_array's_own_slowing": 0.91, "weight_kept_percent": 91, "on_the_dopant_percent": 5.2, "mostly_in_its_shell": "s", "on_the_replaced_atom_when_undoped_percent": 2.4}, "scattering_potential_for_electrons_eV_ang3": 41.0, "notes": ["The dopant's effect on the Fermi level's depth is uncertain. Against the uniform background it's +0.05 eV by the sampled k-points, but +0.01 eV by the two cells' own k-meshes, of a depth of 0.85 eV."]}, "LAK, a meta-GGA made for gaps and bonding": {"k_mesh": "6×6×6, shifted off Γ", "spin": "It was run without spin.", "outcome": "Each dopant gives 1 free electron to the host's conduction band, or 1.4×10²¹ cm⁻³.", "gap_change_eV": -0.053, "conduction_edge": {"shift_eV": -0.189, "weight_kept_percent": 96, "on_the_dopant_percent": 3.7}, "valence_edge": {"shift_eV": -0.135, "weight_kept_percent": 97, "on_the_dopant_percent": 3.2}, "next_valleys": [{"band": "conduction", "at": "L", "from_the_edge_when_undoped_eV": 0.276, "change_eV": 0.074}], "free_electrons": {"with_the_dopant": {"fermi_level_above_the_conduction_edge_eV": 0.755, "fermi_level_above_the_valence_edge_eV": 2.106, "absorption_edge's_rise_eV": 0.745, "optical_mass_in_electron_masses": 0.254, "unscreened_plasma_energy_eV": 2.73}, "undoped_in_a_uniform_background": {"gap_change_eV": -0.011, "fermi_level_above_the_conduction_edge_eV": 0.697, "absorption_edge's_rise_eV": 0.729, "optical_mass_in_electron_masses": 0.247, "unscreened_plasma_energy_eV": 2.77}, "undoped_with_rigid_bands": {"fermi_level_above_the_conduction_edge_eV": 0.701, "absorption_edge's_rise_eV": 0.744, "optical_mass_in_electron_masses": 0.247, "unscreened_plasma_energy_eV": 2.77, "states_at_the_fermi_level_per_eV_cm3": 8.1e+21}}, "band_at_the_fermi_surface": {"slope_over_the_undoped_band's": 0.97, "at_each_pair_of_k_points": [1.0, 0.97, 0.97, 0.97], "with_only_the_seven_nearest_put_down_to_the_array": 0.95, "with_the_array's_own_slowing": 0.9, "weight_kept_percent": 91, "on_the_dopant_percent": 5.2, "mostly_in_its_shell": "s", "on_the_replaced_atom_when_undoped_percent": 2.4}, "scattering_potential_for_electrons_eV_ang3": 41.0, "notes": ["The dopant's effect on the Fermi level's depth is uncertain. Against the uniform background it's +0.06 eV by the sampled k-points, but +0.02 eV by the two cells' own k-meshes, of a depth of 0.76 eV."]}, "agreement": "The methods agree on the number of free carriers. At the undoped lattice the gap narrows in HSE06, r²SCAN, TASK and LAK. Against the rigid bands', the optical mass changes by no more than 8% in HSE06, r²SCAN, TASK and LAK."}, "run_times": ["PBEsol relaxation of a doped cell in VASP, 6 runs (64 atoms): 233 to 436 s each on 8 vCPUs (AMD EPYC, Intel Xeon).", "r²SCAN relaxation of a doped cell in VASP, 3 runs (64 atoms): 1,376 to 3,781 s each on 32 vCPUs (AMD EPYC).", "r²SCAN relaxation of a doped cell in VASP (32 atoms): 714 s on 8 vCPUs (Intel Xeon).", "r²SCAN bands of the doped cell in VASP (32 atoms): 1,153 s on 16 vCPUs (Intel Xeon).", "r²SCAN stress of the doped cell in VASP (32 atoms): 1,564 s on 16 vCPUs (Intel Xeon).", "r²SCAN stress of the undoped cell in VASP (32 atoms): 564 s on 16 vCPUs (Intel Xeon).", "r²SCAN bands of the undoped cell in VASP (32 atoms): 612 s on 16 vCPUs (AMD EPYC).", "r²SCAN bands of the undoped cell with carriers in a uniform background in VASP (32 atoms): 611 s on 16 vCPUs (AMD EPYC).", "TASK bands of the doped cell in VASP (32 atoms): 1,018 s on 16 vCPUs (AMD EPYC).", "TASK bands of the undoped cell in VASP (32 atoms): 593 s on 16 vCPUs (AMD EPYC).", "TASK bands of the undoped cell with carriers in a uniform background in VASP (32 atoms): 510 s on 16 vCPUs (AMD EPYC).", "LAK bands of the doped cell in VASP (32 atoms): 710 s on 16 vCPUs (AMD EPYC).", "LAK bands of the undoped cell in VASP (32 atoms): 510 s on 16 vCPUs (Intel Xeon).", "LAK bands of the undoped cell with carriers in a uniform background in VASP (32 atoms): 699 s on 16 vCPUs (AMD EPYC).", "HSE06 bands of the doped cell in VASP (32 atoms): 1,294 s on 32 vCPUs (AMD EPYC).", "HSE06 bands of the undoped cell in VASP (32 atoms): 886 s on 32 vCPUs (AMD EPYC).", "HSE06 bands of the undoped cell with carriers in a uniform background in VASP (32 atoms): 1,228 s on 32 vCPUs (AMD EPYC)."]}